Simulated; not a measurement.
{"formula": "Y8SiAs4S3", "space_group": "R-3m", "property": "relaxed structure and formation energy", "method": {"name": "r²SCAN", "program": "dft", "known_error": "On compounds other than oxides and halides in our tests, it missed measured formation enthalpies by 0.06 eV per atom and volumes by 1.6% on average. Its competing phases and elements may have used any of our builds. Put on one zero, their energies agreed within 0.13 meV per atom in nine of ten, but about one magnetic run in fifty ended in another state."}, "notes": ["A learned potential took the relaxation's first steps, and DFT finished it. No distortion of lower symmetry was looked for, except any that an order of spins or orbitals brings, so the crystal may be unstable against one.", "The hull is built from a list of measured and predicted phases of these elements, in the same method. Most of those were relaxed by a learned potential and then loosely by DFT, which in a few left the potential's cell as it was.", "In our tests the cohesive energies of 22 transition metals missed by 0.4 eV per atom on average, and a compound carries its elements' errors in proportion.", "The states at the Fermi level are averaged over about 0.1 eV.", "A label such as Y1 counts that element's sites, in the structure's order.", "The formation energy is relative to hcp Y (ferromagnetic in r²SCAN, unlike the real metal; the moments lower that metal by about 40 meV per Y atom), diamond Si, black As (not its usual form) and orthorhombic S₈.", "Our list of phases has no other structure of this formula, so none was compared."], "structure": {"cell": {"a": 8.109, "c": 19.811}, "sites": [["Y", "6c", 0, 0, 0.249], ["Y", "18h", 0.1651, 0.8349, 0.0826], ["Si", "3a", 0, 0, 0], ["As", "3b", 0, 0, 0.5], ["As", "9d", 0.5, 0, 0.5], ["S", "9e", 0.5, 0, 0]], "relaxed_in": "r²SCAN", "before_relaxation": {"source": "a calculated one from the Alexandria database", "space_group": "R-3m", "cell": {"a": 8.12, "c": 19.832}, "sites": [["Y", "6c", 0, 0, 0.2494], ["Y", "18h", 0.1654, 0.8346, 0.0823], ["Si", "3a", 0, 0, 0], ["As", "3b", 0, 0, 0.5], ["As", "9d", 0.5, 0, 0.5], ["S", "9e", 0.5, 0, 0]]}}, "values": {"formation_energy_eV_per_atom": -1.91, "energy_above_hull_meV_per_atom": 11, "cohesive_energy_eV_per_atom": 5.53, "band_gap_eV": 0.0, "states_at_fermi_level_per_eV_per_atom": 0.22, "unenhanced_sommerfeld_coefficient_mJ_per_K2_per_mol_of_atoms": 0.51, "density_g_per_cm3": 5.01, "volume_Å3_per_atom": 23.5, "magnetic_order": "none", "dimensions_of_bonding": 3, "is_polar": false, "nearest_neighbours_Å": {"Y–Si": 2.84, "Y–As": 2.85, "Y–S": 2.87}, "neighbours": {"Y1": "3 As at 2.85 Å and 3 S at 2.88 Å [YAs₃S₃ octahedron]", "Y2": "1 Si at 2.84 Å, 3 As (2 at 2.86 and 1 at 2.89 Å) and 2 S at 2.87 Å", "Si": "6 Y at 2.84 Å [octahedron]", "As1": "6 Y at 2.89 Å", "As2": "6 Y (2 at 2.85 and 4 at 2.86 Å)", "S": "6 Y (4 at 2.87 and 2 at 2.88 Å)"}, "lowest_mixture_of_other_formulas": [{"formula": "Y5As4S", "space_group": "I4/m", "share_of_atoms": 0.625, "formation_energy_eV_per_atom": -1.945, "structure_is_by_analogy": true}, {"formula": "Y3SiS2", "space_group": "Immm", "share_of_atoms": 0.375, "formation_energy_eV_per_atom": -1.88, "structure_is_from": "the Materials Project"}], "energy_above_that_mixture_meV_per_atom": 11}, "notes_on_the_results": {"notes": ["Through its 3 As and 3 S, Y1 shares edges with 12 Y, and corners with 6 Y (Y–As/S–Y 180°). Through its 3 As and 2 S, Y2 shares edges with 8 Y, and corners with 9 Y (Y–S/As–Y 89 to 180°). That count leaves out Si.", "No lower state came from starting with parallel spins."]}, "run_times": {"relaxation_and_ground_state": ["The learned potential PET-MAD, first guess at the structure, which DFT may not use (16 atoms): 18 s on 4 vCPUs (AMD EPYC).", "r²SCAN single point, 2 runs (16 atoms): 12 s (108 k-points, light settings) and 14 s (3×3×3 k-mesh, spin-polarised) on 4 vCPUs (AMD EPYC).", "r²SCAN single point, 3 runs (16 atoms): from 8 s (108 k-points, spin-polarised, light settings) to 21 s (676 k-points) on 16 vCPUs (AMD EPYC), summing to 38 s.", "r²SCAN relaxation (16 atoms, 5×5×5 k-mesh, 4 steps): 11 s on 16 vCPUs (AMD EPYC).", "r²SCAN single point with band energies (16 atoms, 5×5×5 k-mesh, bands at 65 k-points): 13 s on 16 vCPUs (AMD EPYC).", "Together these used 19 vCPU-minutes."]}}